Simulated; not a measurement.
{"formula": "CaYAu2Ga4", "space_group": "Amm2", "property": "relaxed structure and formation energy", "method": {"name": "r²SCAN", "program": "our DFT code", "known_error": "On alloys and other crystals with few anions or none in our tests, it missed measured formation enthalpies by 0.05 eV per atom and volumes by 1.5% on average. Its competing phases and elements may have used any of our builds. Put on one zero, their energies agreed within 0.13 meV per atom in nine of ten, but about one magnetic run in fifty ended in another state."}, "notes": ["A learned potential took the relaxation's first steps, and DFT finished it. No distortion of lower symmetry was looked for, except any that an order of spins or orbitals brings, so the crystal may be unstable against one.", "The values with spin–orbit coupling rest on a further run, with no atom moved. All the others leave it out. In our tests on six compounds, our DFT code and VASP differed by 0.01 eV per atom on average in the coupling's effect on the formation energy.", "The hull is built from a list of measured and predicted phases of these elements, in the same method. Most of those were relaxed by a learned potential and then loosely by DFT, which in a few left the potential's cell as it was.", "In our tests the cohesive energies of 22 transition metals missed by 0.4 eV per atom on average, and a compound carries its elements' errors in proportion.", "The states at the Fermi level are averaged over about 0.1 eV.", "A label such as Au1 counts that element's sites, in the structure's order.", "The formation energy is relative to fcc Ca, hcp Y (ferromagnetic in r²SCAN, unlike the real metal; the moments lower that metal by about 40 meV per Y atom), fcc Au and α-Ga.", "Our list of phases has no other structure of this formula, so none was compared."], "values": {"formation_energy_eV_per_atom": -0.684, "energy_above_hull_meV_per_atom": 11, "cohesive_energy_eV_per_atom": 3.73, "band_gap_eV": 0.0, "states_at_fermi_level_per_eV_per_atom": 0.22, "unenhanced_sommerfeld_coefficient_mJ_per_K2_per_mol_of_atoms": 0.51, "density_g_per_cm3": 8.67, "volume_Å3_per_atom": 19.21, "magnetic_order": "none", "formation_energy_with_spin_orbit_eV_per_atom": -0.702, "band_gap_with_spin_orbit_eV": 0.0, "states_at_fermi_level_with_spin_orbit_per_eV_per_atom": 0.22, "dimensions_of_bonding": 3, "is_polar": true, "nearest_neighbours_Å": {"Ga–Ga": 2.61, "Au–Ga": 2.71, "Ca–Au": 3.01, "Y–Au": 3.01}, "neighbours": {"Ca": "5 Au (1 at 3.01, 2 at 3.10 and 2 at 3.51 Å) and 10 Ga (4 at 3.04, 2 at 3.24 and 4 at 3.40 Å)", "Y": "5 Au (1 at 3.01, 2 at 3.10 and 2 at 3.51 Å) and 10 Ga (4 at 3.03, 2 at 3.21 and 4 at 3.41 Å)", "Au1": "6 Ga (2 at 2.71 and 4 at 2.73 Å), 3 Ca (1 at 3.01 and 2 at 3.10 Å) and 2 Y at 3.51 Å", "Au2": "6 Ga (2 at 2.71 and 4 at 2.72 Å), 3 Y (1 at 3.01 and 2 at 3.10 Å) and 2 Ca at 3.51 Å", "Ga1": "2 Ga at 2.62 Å, 3 Au (1 at 2.71 and 2 at 2.73 Å), 2 Y at 3.03 Å and 3 Ca (1 at 3.24 and 2 at 3.40 Å)", "Ga2": "2 Ga at 2.61 and 2.62 Å, 3 Au (1 at 2.71 and 2 at 2.72 Å), 2 Ca at 3.04 Å and 3 Y (1 at 3.21 and 2 at 3.41 Å)"}, "shortest_distances_of_other_pairs_Å": {"Ca–Y": 3.82}, "lowest_mixture_of_other_formulas": [{"formula": "CaAuGa3", "space_group": "Cmcm", "share_of_atoms": 0.625, "formation_energy_eV_per_atom": -0.56, "structure_is_by_analogy": true}, {"formula": "YAuGa", "space_group": "Imm2", "share_of_atoms": 0.375, "formation_energy_eV_per_atom": -0.921, "structure_is_by_analogy": true}], "energy_above_that_mixture_meV_per_atom": 11}, "structure": {"cell": {"a": 6.649, "b": 4.491, "c": 10.291}, "sites": [["Ca", "2a", 0, 0, 0], ["Y", "2b", 0.5, 0, 0.1822], ["Au", "2a", 0, 0, 0.2925], ["Au", "2b", 0.5, 0, 0.8894], ["Ga", "4c", 0.1972, 0, 0.7125], ["Ga", "4c", 0.3039, 0, 0.4674]], "relaxed_in": "r²SCAN", "before_relaxation": {"source": "a calculated one from the Open Quantum Materials Database", "space_group": "Amm2", "cell": {"a": 6.687, "b": 4.538, "c": 10.378}, "sites": [["Ca", "2a", 0, 0, 0], ["Y", "2b", 0.5, 0, 0.1845], ["Au", "2a", 0, 0, 0.2926], ["Au", "2b", 0.5, 0, 0.8917], ["Ga", "4c", 0.1989, 0, 0.7133], ["Ga", "4c", 0.3026, 0, 0.47]]}}, "notes_on_the_results": {"notes": ["No lower state came from starting with parallel or opposed spins."]}, "run_times": {"relaxation_and_ground_state": ["The learned potential PET-MAD, first guess at the structure, which DFT may not use (8 atoms): 10 s on 4 vCPUs (Intel Xeon).", "Our DFT code, r²SCAN single point, 8 runs (8 atoms): from 18 s (72 k-points, spin-polarised) to 69 s (240 k-points, spin-polarised, light settings) on 4 vCPUs (Intel Xeon), summing to 6.1 min.", "Our DFT code, r²SCAN single point, 4 runs (16 atoms, spin-polarised, light settings): from 24 s (150 k-points) to 32 s (160 k-points) on 16 vCPUs, summing to 1.8 min.", "Our DFT code, r²SCAN relaxation, 2 runs (8 atoms): 15 s (240 k-points, 6 steps) and 37 s (576 k-points, 5 steps) on 16 vCPUs (Intel Xeon).", "Our DFT code, r²SCAN single point with band energies (8 atoms, 300 k-points, bands at 262 k-points): 24 s on 16 vCPUs (Intel Xeon).", "Our DFT code, r²SCAN single point with density of states (8 atoms, 144 k-points, 1,152-point k-mesh for the density of states): 18 s on 16 vCPUs (Intel Xeon).", "Our DFT code, r²SCAN+SOC single point with density of states (8 atoms, 144 k-points, 1,152-point k-mesh for the density of states): 52 s on 16 vCPUs (Intel Xeon).", "Together these used 93 vCPU-minutes."]}}